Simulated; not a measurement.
{"formula": "NbMnAs2", "space_group": "Pnma", "property": "plasma frequency and Fermi velocity", "method": {"name": "r²SCAN", "program": "The DFT code and BoltzTraP2 26.3.1", "known_error": "In our tests on 28 metals, its plasma frequencies missed the measured ones by 13% in the median and were mostly too high, most of all in the magnets Fe and FeSn, at 1.7 and 2.6 times the measured."}, "notes": ["BoltzTraP2 interpolated the bands from 2413 irreducible k-points. The sums over the Fermi surface are at 300 K, without spin–orbit coupling. The plasma frequency is Drude's, unscreened. All electrons are taken to have one mean free path λ, which isn't calculated. Correlations that make electrons heavier are left out.", "These are the figures of the magnetic order that is given, and can change much with that order.", "The remaining notes are on the crystal's structure and ground state.", "r²SCAN can give a metal moments that are too large, or that the real one lacks, and can choose the wrong order."], "caution": "Some of these results are doubtful; see the notes after them.", "values": {"plasma_frequency_eV": 1.13, "rms_fermi_velocity_1e5_m_per_s": 1.94, "resistivity_times_mean_free_path_1e-16_ohm_m2": 84.3, "lowest_plasma_frequency_eV": 0.72, "highest_plasma_frequency_eV": 1.31, "resistivity_times_mean_free_path_along_best_axis_1e-16_ohm_m2": 66.0, "resistivity_times_mean_free_path_along_worst_axis_1e-16_ohm_m2": 155}, "structure": {"cell": {"a": 5.952, "b": 3.526, "c": 12.722}, "sites": [["Nb", "4c", -0.0099, 0.25, 0.1689], ["Mn", "4c", 0.0125, 0.25, 0.4083], ["As", "4c", 0.1764, 0.25, 0.6976], ["As", "4c", 0.1996, 0.25, 0.9627]], "relaxed_in": "r²SCAN", "starting_structure": "a calculated one from the Alexandria database"}, "ground_state": {"method": "r²SCAN", "program": "dft", "energy_above_hull_meV_per_atom": 62, "magnetic_order": "antiferromagnetic"}, "notes_on_the_results": {"notes": ["The plasma frequency is 1.31 eV along a, 1.27 along b and 0.72 along c, with a root mean square of 1.13. On their own k-mesh, these sums have 0.22 states per eV and atom at the Fermi level.", "The resistivity times λ is 66.0 × 10⁻¹⁶ Ω m² along a, 71.4 along b and 155 along c, with a harmonic mean of 84.3.", "In this method it has few carriers, whose number rests on a slight overlap of the bands, so these figures are only rough."]}, "run_times": {"this_property": ["r²SCAN single point with band energies, 14 runs (16 atoms, 336 k-points, spin-polarised): from 71 s (bands at 152 k-points) to 5.7 min (bands at 320 k-points) on 16 vCPUs, summing to 43 min.", "BoltzTraP2, band interpolation and Boltzmann transport, 5 runs (16 atoms, 14 bands): from 4 s (64 irreducible k-points) to 36 s (2,413 irreducible k-points) on 4 vCPUs, summing to 60 s.", "Together these used 12 vCPU-hours."]}}